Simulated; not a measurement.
{"material": "amorphous Zr₆₇Ti₃₃ oxide", "family": "optical oxide films and glasses", "design": {"base": "Zr", "second": "Ti", "second_percent": 33, "third": null, "third_percent": 0, "fourth": null, "fourth_percent": 0}, "nominal_atomic_percent": {"O": 66.67, "Ti": 11.0, "Zr": 22.33}, "method": "One cell of this glass, which learned potentials quenched from the melt and DFT then relaxed. One cell's values scatter about the glass's. Springs kept the hot anions from pairing. So fast a quench leaves more disorder than a real glass has, and the composition may really crystallise or unmix. VASP then calculated the cells in r²SCAN+rVV10 at one k-point, without spin. A cell counts as relaxed if no force is over 0.15 eV/Å. A learned potential proposes how the ions follow a strain or a field, and directions in which it slides are pinned. That can leave one cell's modulus a fifth too high. The moduli are Voigt's averages, an upper bound. Neighbours are counted within 1.32 times the cation's usual distance to its three nearest anions, and their means are over the cations. The mean bond length averages each kind of bond's median. The formation energy is from the elements' crystals and molecules, whose runs had their own cutoff and k-meshes, with no correction. The electrons' responses are plain r²SCAN's. The spectrum is of independent electrons on a finer mesh, with the empty bands raised by HSE06's shift. Tauc's line is fitted where α is 30,000 to 200,000 per cm, and no gap is given where it ends well below the cells' lowest transitions. The index is at 633 nm, from ε∞ in a finite field, with that spectrum's dispersion.", "check_against_measurements": {"summary": "Against measurements on dense films and bulk glasses of oxides and oxynitrides, this method's mean error, and its root-mean-square error in a change, were: density 1% low and 5% (45 cases); Young's modulus 18% low and 21% (29 cases); index 1% high and 3% (34 cases); dielectric constant κ 3% low and 37% (76 cases); Tauc gap 13% low and 23% (31 cases, and 1 with no value). Over amorphous materials of all sorts, they were 1% high and 2% for 50 bond lengths, and 1% high and 13% for 53 coordination numbers. No formation energy or thermal conductivity was compared.", "properties": {"density": {"bar": "met", "least_change_taken_as_resolved": "12%"}, "Young's modulus": {"bar": "missed, with an error in a change of 21% (23% among films), against a bar of 11% and 64% for predicting no change", "least_change_taken_as_resolved": "26%"}, "refractive index": {"bar": "missed, with an error in a change of 4.1% among films, against a bar of 3.5% and 19% for predicting no change", "least_change_taken_as_resolved": "7%"}, "dielectric constant κ": {"bar": "missed, with an error in a change of 37% (45% among films), against a bar of 15% and 90% for predicting no change", "least_change_taken_as_resolved": "57%"}, "Tauc gap": {"bar": "missed, with an error in a change of 23%, against a bar of 9% and 39% for predicting no change", "least_change_taken_as_resolved": "26%"}, "mean bond length": {"bar": "missed, with an error in a change of 2.7% among films, against a bar of 2% and 22% for predicting no change", "least_change_taken_as_resolved": "4%"}, "mean coordination number": {"bar": "missed, with an error in a change of 13% (15% among films), against a bar of 10% and 69% for predicting no change", "least_change_taken_as_resolved": "17%"}}}, "known_limit": "In the comparison with measurements, five of nine films with much La or Zr had a calculated κ of 1.6 to 1.8 times the measured one, though two of LaLuO₃ had a third too little. So a rise in κ that comes from adding either may not be real.", "atoms_in_the_cell": {"O": 68, "Ti": 11, "Zr": 23}, "density_g_per_cm3": 5.174, "youngs_modulus_gpa": 149.136, "mean_coordination": 6.529, "mean_bond_length_angstrom": 2.087, "formation_energy_ev_per_atom": -3.552, "bulk_modulus_gpa": 122.6, "shear_modulus_gpa": 57.481, "failures": [], "structure_from_the_learned_potential": {"cubic_cell_side_angstrom": 10.612, "positions_angstrom": {"O": [[8.298, 6.845, 1.743], [6.992, 10.285, 2.599], [8.177, 10.556, 0.259], [9.706, 3.743, 8.691], [9.594, 4.502, 1.56], [6.483, 2.081, 0.646], [2.591, 2.339, 0.98], [9.7, 6.508, 8.371], [3.865, 7.032, 5.862], [9.803, 9.674, 4.724], [5.829, 0.865, 8.321], [5.968, 4.703, 1.781], [7.809, 9.187, 8.172], [10.25, 2.142, 0.163], [0.458, 2.226, 6.799], [7.309, 0.268, 4.955], [3.9, 2.337, 3.353], [4.864, 4.109, 5.755], [6.912, 7.017, 10.005], [6.417, 2.792, 3.543], [8.05, 4.677, 3.492], [6.459, 4.365, 8.219], [0.326, 5.237, 4.042], [9.72, 0.084, 7.321], [2.003, 1.645, 4.956], [2.869, 8.69, 0.544], [9.312, 7.27, 4.145], [0.239, 8.342, 6.889], [4.231, 6.119, 0.69], [2.27, 4.879, 1.642], [5.797, 9.517, 6.669], [2.24, 6.409, 9.068], [2.318, 4.051, 5.232], [5.545, 8.258, 1.655], [5.995, 6.72, 4.016], [1.661, 0.926, 8.924], [4.896, 6.249, 8.507], [1.283, 8.7, 9.163], [9.361, 9.636, 2.262], [7.133, 4.937, 5.803], [3.514, 2.201, 7.429], [4.46, 3.634, 10.319], [4.102, 0.124, 2.159], [9.938, 1.485, 4.588], [1.058, 10.588, 1.355], [10.356, 10.455, 9.842], [9.951, 4.673, 6.299], [8.835, 1.627, 2.267], [7.696, 4.52, 10.545], [7.951, 2.245, 6.389], [8.183, 1.533, 8.853], [1.258, 7.552, 4.686], [1.6, 3.506, 9.412], [4.922, 9.344, 4.265], [1.574, 10.123, 3.863], [9.17, 8.153, 10.428], [3.644, 0.293, 10.093], [4.692, 1.093, 5.517], [4.251, 5.016, 3.501], [6.016, 9.66, 10.289], [3.196, 7.202, 2.883], [1.537, 6.052, 6.674], [0.569, 7.216, 1.81], [0.408, 5.511, 10.442], [4.031, 8.791, 8.319], [0.885, 2.751, 2.837], [2.378, 9.894, 6.649], [6.45, 7.114, 6.743]], "Ti": [[9.347, 5.836, 2.977], [1.71, 10.144, 10.185], [5.401, 8.013, 5.276], [9.785, 0.53, 0.989], [8.705, 0.262, 3.754], [4.844, 6.711, 2.429], [6.2, 4.523, 4.202], [3.594, 2.664, 5.614], [6.857, 0.907, 9.969], [4.408, 9.629, 0.768], [5.585, 5.428, 6.969]], "Zr": [[8.232, 3.869, 7.258], [7.715, 3.369, 1.755], [10.298, 6.686, 5.796], [0.418, 3.229, 4.909], [7.551, 8.798, 1.162], [2.546, 5.98, 4.526], [9.01, 6.12, 10.509], [3.194, 2.276, 9.512], [4.004, 3.783, 1.81], [0.378, 8.671, 3.18], [2.223, 1.167, 2.852], [0.7, 5.08, 8.371], [0.78, 3.641, 0.921], [0.614, 0.162, 5.771], [5.994, 8.156, 8.486], [2.319, 7.875, 7.513], [5.811, 5.218, 10.126], [5.554, 0.632, 3.654], [10.34, 1.72, 8.641], [2.145, 6.686, 0.549], [9.77, 8.847, 8.606], [4.174, 0.054, 7.259], [7.508, 0.366, 7.026]]}}, "structure_relaxed_by_dft": {"cubic_cell_side_angstrom": 10.601, "positions_angstrom": {"O": [[8.293, 6.832, 1.744], [6.993, 10.238, 2.614], [8.151, 10.547, 0.269], [9.697, 3.753, 8.712], [9.591, 4.505, 1.55], [6.441, 2.059, 0.668], [2.607, 2.329, 0.989], [9.689, 6.499, 8.337], [3.865, 7.05, 5.842], [9.783, 9.638, 4.719], [5.822, 0.864, 8.309], [5.953, 4.723, 1.76], [7.799, 9.176, 8.169], [10.225, 2.14, 0.171], [0.448, 2.225, 6.801], [7.306, 0.311, 4.955], [3.875, 2.356, 3.391], [4.846, 4.125, 5.747], [6.902, 7.019, 10.012], [6.392, 2.81, 3.494], [8.045, 4.671, 3.472], [6.446, 4.374, 8.217], [0.339, 5.24, 4.048], [9.712, 0.078, 7.322], [1.995, 1.637, 4.965], [2.868, 8.687, 0.55], [9.294, 7.251, 4.145], [0.254, 8.344, 6.873], [4.221, 6.147, 0.677], [2.28, 4.869, 1.62], [5.794, 9.497, 6.657], [2.234, 6.411, 9.043], [2.309, 4.036, 5.214], [5.532, 8.257, 1.661], [5.99, 6.672, 4.008], [1.659, 0.931, 8.933], [4.877, 6.255, 8.49], [1.283, 8.688, 9.157], [9.372, 9.624, 2.241], [7.128, 4.921, 5.792], [3.511, 2.186, 7.409], [4.446, 3.652, 10.297], [4.109, 0.141, 2.168], [9.929, 1.463, 4.581], [1.073, 10.592, 1.346], [10.34, 10.434, 9.847], [9.953, 4.659, 6.302], [8.805, 1.617, 2.264], [7.683, 4.502, 10.529], [7.968, 2.255, 6.421], [8.173, 1.533, 8.868], [1.246, 7.556, 4.686], [1.603, 3.494, 9.397], [4.956, 9.325, 4.244], [1.575, 10.11, 3.859], [9.168, 8.131, 10.412], [3.649, 0.289, 10.081], [4.69, 1.078, 5.496], [4.223, 5.024, 3.482], [6.003, 9.635, 10.271], [3.157, 7.198, 2.862], [1.551, 6.042, 6.644], [0.546, 7.182, 1.814], [0.419, 5.501, 10.421], [4.024, 8.792, 8.312], [0.872, 2.742, 2.838], [2.372, 9.892, 6.646], [6.459, 7.097, 6.743]], "Ti": [[9.355, 5.834, 2.963], [1.712, 10.127, 10.176], [5.419, 8.006, 5.264], [9.772, 0.514, 0.982], [8.707, 0.255, 3.757], [4.81, 6.713, 2.413], [6.205, 4.561, 4.199], [3.585, 2.654, 5.578], [6.834, 0.904, 9.962], [4.41, 9.628, 0.779], [5.576, 5.428, 6.963]], "Zr": [[8.233, 3.888, 7.285], [7.707, 3.36, 1.751], [10.278, 6.678, 5.8], [0.408, 3.222, 4.92], [7.544, 8.772, 1.153], [2.519, 5.972, 4.524], [9.005, 6.096, 10.491], [3.208, 2.266, 9.5], [4.015, 3.771, 1.818], [0.382, 8.655, 3.177], [2.219, 1.17, 2.856], [0.718, 5.067, 8.352], [0.788, 3.631, 0.918], [0.616, 0.139, 5.777], [5.981, 8.152, 8.486], [2.329, 7.861, 7.492], [5.796, 5.221, 10.119], [5.576, 0.663, 3.644], [10.329, 1.722, 8.643], [2.131, 6.685, 0.55], [9.765, 8.826, 8.596], [4.171, 0.056, 7.241], [7.51, 0.368, 7.025]]}}, "run_times": ["melt and quench on the learned potential PET-MAD-S 1.6 (with VASP's single points, to correct its pressure), 6 runs (99 to 102 atoms): 5,709 to 6,135 s each on 4 vCPUs (Intel Xeon).", "r²SCAN+rVV10 relaxation in VASP, 6 runs (99 to 102 atoms): 321 to 2,216 s each on 16 vCPUs (AMD EPYC, Intel Xeon).", "r²SCAN response to a field in VASP, 4 runs (99 to 102 atoms): 1,593 to 2,811 s each on 16 vCPUs (AMD EPYC).", "r²SCAN+rVV10 force constants in VASP, 4 runs (99 to 102 atoms): 586 to 987 s each on 16 vCPUs (AMD EPYC, Intel Xeon).", "r²SCAN+rVV10 elastic constants in VASP, 6 runs (99 to 102 atoms): 744 to 1,284 s each on 16 vCPUs (AMD EPYC, Intel Xeon).", "HSE06 levels in VASP, 4 runs (99 to 102 atoms): 198 to 306 s each on 16 vCPUs (AMD EPYC).", "r²SCAN optical spectrum in VASP, 4 runs (99 to 102 atoms): 646 to 1,242 s each on 16 vCPUs (AMD EPYC)."]}